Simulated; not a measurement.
{"formula": "LaPd5", "space_group": "P6/mmm", "property": "Bader charges", "method": {"name": "r²SCAN, with Bader's analysis of the density", "program": "our DFT code", "known_error": "In our tests on over 100 crystals, our DFT code's and VASP's mean charges of an element differed by 0.01 e in the median, and by about 0.3 e at most, in perchlorates, where our DFT code's match a calculation with all the electrons."}, "notes": ["A Bader charge is not an oxidation state: in a salt it's usually smaller, and in an alloy it also counts how the atoms share the space.", "Our own script averages the atoms' charges, and gives any maximum of the density on a bond between two like atoms of a non-metal or metalloid to those atoms.", "Electrons between the atoms, as in an electride, count as an atom's unless the density has a maximum there."], "structure": {"cell": {"a": 5.341, "c": 4.477}, "sites": [["La", "1a", 0, 0, 0], ["Pd", "2c", "1/3", "2/3", 0], ["Pd", "3g", 0.5, 0, 0.5]], "relaxed_in": "r²SCAN", "starting_structure": "a measured one from the Crystallography Open Database"}, "values": {"mean_charges_e": {"La": 1.71, "Pd": -0.34}, "mean_basin_volumes_Å3": {"La": 21.0, "Pd": 17.9}}, "ground_state": {"method": "r²SCAN", "program": "our DFT code", "energy_above_hull_meV_per_atom": 0, "magnetic_order": "none"}, "run_times": {"this_property": ["Our DFT code, r²SCAN single point with Bader charges (6 atoms, 891 k-points): 10 s on 4 vCPUs (AMD EPYC)."]}}